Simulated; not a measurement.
{"formula": "Na2Ni(CO3)(PO4)", "space_group": "P1", "property": "band gap", "method": {"name": "HSE06, without phonons or spin–orbit coupling", "program": "dft", "known_error": "In our tests on 44 magnetic insulators of 3d metals, HSE06 missed the measured gap, mostly an edge of absorption, by 0.7 eV on average, and was usually too wide."}, "notes": ["The least direct gap is taken within one spin.", "HSE06 can hold up moments and open a false gap in a compound that is really a metal, as many with one d electron or a mixed valence are.", "Coordinates of k are in the reciprocal axes of the conventional cell.", "The remaining notes are on the crystal's structure and ground state.", "r²SCAN+U can choose the wrong magnetic order, or give one to a crystal that really has none."], "caution": "The crystal's structure or ground state is in some doubt; see the notes after the results.", "structure": {"cell": {"a": 5.024, "b": 6.431, "c": 8.85, "alpha": 88.52, "beta": 88.99, "gamma": 89.69}, "sites": [["Na", "1a", 0, 0, 0], ["Na", "1a", 0.0017, 0.4696, 0.993], ["Na", "1a", 0.0312, 0.6977, 0.3422], ["Na", "1a", 0.4852, 0.9746, 0.5122], ["Ni", "1a", 0.024, 0.248, 0.5973], ["Ni", "1a", 0.4681, 0.7395, 0.9045], ["C", "1a", 0.5307, 0.7374, 0.1813], ["C", "1a", 0.9512, 0.2406, 0.33], ["P", "1a", 0.5325, 0.2381, 0.826], ["P", "1a", 0.9484, 0.7437, 0.6771], ["O", "1a", 0.0154, 0.5551, 0.5822], ["O", "1a", 0.0197, 0.93, 0.5704], ["O", "1a", 0.0925, 0.7461, 0.8275], ["O", "1a", 0.1805, 0.2506, 0.3957], ["O", "1a", 0.3064, 0.7315, 0.1085], ["O", "1a", 0.3834, 0.2306, 0.6785], ["O", "1a", 0.4628, 0.4285, 0.9212], ["O", "1a", 0.4696, 0.0482, 0.9315], ["O", "1a", 0.5316, 0.7503, 0.3219], ["O", "1a", 0.6443, 0.7554, 0.7134], ["O", "1a", 0.7417, 0.729, 0.0975], ["O", "1a", 0.7576, 0.2453, 0.4268], ["O", "1a", 0.8393, 0.237, 0.7925], ["O", "1a", 0.9296, 0.2325, 0.1906]], "relaxed_in": "r²SCAN+U (U = 2.4 eV on Ni)", "starting_structure": "a calculated one from the Alexandria database"}, "values": {"band_gap_eV": 0.53, "gap_type": "indirect", "valence_top_at": "zone-boundary point k = (0, 0.5, 0.5)", "conduction_bottom_at": "zone-boundary point k = (0, 0, 0.5)", "least_direct_gap_eV": 1.14, "least_direct_gap_at": "zone-boundary point k = (0, 0.5, 0.5)", "sizes_of_the_largest_moments_within_atomic_spheres_μB": {"Ni": 1.26, "O": 0.15}}, "ground_state": {"method": "r²SCAN+U", "program": "dft", "energy_above_hull_meV_per_atom": 59, "band_gap_eV": 0.0, "magnetic_order": "ferromagnetic", "kind_of_order_is_decided_in_this_method": false}, "notes_on_the_results": {"notes": ["Both edges belong to the majority spin.", "The structure was relaxed as a metal's, since r²SCAN+U leaves it no gap.", "The remaining notes are on the crystal's structure and ground state.", "Another structure of this formula, one from the Materials Project in space group P2_1/m, lies 22 meV per atom below the crystal.", "The magnetic order is undecided, since the lowest states are too close to rank with confidence.", "The ground state's Fermi level lies about 0.5 eV below a gap of about 2.3 eV, with 2 holes between them for every 24 atoms.", "The crystal comes out as a metal with its U, which suits insulators: a U favours moments, and an order of charges or orbitals that would open a gap can be missed."]}, "run_times": {"this_property": ["HSE06 single point with band energies, 3 runs (24 atoms, 64 k-points, spin-polarised): from 2.3 min to 2.8 min (both of those: bands at 2 k-points) on 32 vCPUs (Intel Xeon), summing to 7.6 min.", "PBEsol+U single point, 2 runs (24 atoms, 12 k-points, spin-polarised): 21 to 23 s each on 4 vCPUs (Intel Xeon).", "PBEsol+U search for the lowest filling of the orbitals (24 atoms, 12 k-points, spin-polarised, light settings): 60 s on 4 vCPUs (Intel Xeon).", "Together these used 4.2 vCPU-hours."]}}